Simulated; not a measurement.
{"formula": "PtSi3P2", "space_group": "P1", "property": "relaxed structure and formation energy", "method": {"name": "r²SCAN", "program": "dft", "known_error": "On compounds other than oxides and halides in our tests, it missed measured formation enthalpies by 0.06 eV per atom and volumes by 1.6% on average. Its competing phases and elements may have used one too. Put on one zero, their energies agreed within 0.13 meV per atom in nine of ten, but about one magnetic run in fifty ended in another state."}, "notes": ["A learned potential took the relaxation's first steps, and DFT finished it. No distortion of lower symmetry was looked for, except any that an order of spins or orbitals brings, so the crystal may be unstable against one.", "The values with spin–orbit coupling rest on a further run, with no atom moved. All the others leave it out.", "The hull is built from a list of measured and predicted phases of these elements, in the same method. Most of those were relaxed by a learned potential and then loosely by DFT, which in a few left the potential's cell as it was.", "In our tests the cohesive energies of 22 transition metals missed by 0.4 eV per atom on average, and a compound carries its elements' errors in proportion.", "A label such as Pt1 counts that element's sites, in the structure's order.", "The formation energy is relative to fcc Pt, diamond Si and black P (measured enthalpies usually start from red P or else from white P, which lies higher).", "Our list of phases has no other structure of this formula, so none was compared."], "structure": {"cell": {"a": 4.868, "b": 5.502, "c": 8.104, "alpha": 91.51, "beta": 93.48, "gamma": 108.03}, "sites": [["Pt", "1a", 0, 0, 0], ["Pt", "1a", 0.1471, 0.283, 0.442], ["Si", "1a", 0.2045, 0.7375, 0.8379], ["Si", "1a", 0.3245, 0.0389, 0.2457], ["Si", "1a", 0.5012, 0.3092, 0.6743], ["Si", "1a", 0.7083, 0.6155, 0.1107], ["Si", "1a", 0.8134, 0.2471, 0.1961], ["Si", "1a", 0.8156, 0.8932, 0.5152], ["P", "1a", 0.339, 0.403, 0.9203], ["P", "1a", 0.4431, 0.682, 0.3273], ["P", "1a", 0.6423, 0.9778, 0.7593], ["P", "1a", 0.9427, 0.5554, 0.6046]], "relaxed_in": "r²SCAN", "before_relaxation": {"source": "a calculated one from the Materials Project", "space_group": "P1", "cell": {"a": 4.863, "b": 5.499, "c": 8.101, "alpha": 91.5, "beta": 93.49, "gamma": 108.03}, "sites": [["Pt", "1a", 0, 0, 0], ["Pt", "1a", 0.1472, 0.2833, 0.4425], ["Si", "1a", 0.2046, 0.7371, 0.838], ["Si", "1a", 0.3247, 0.0393, 0.2458], ["Si", "1a", 0.5016, 0.3091, 0.6748], ["Si", "1a", 0.708, 0.6156, 0.111], ["Si", "1a", 0.8138, 0.2475, 0.1963], ["Si", "1a", 0.8155, 0.8929, 0.5155], ["P", "1a", 0.3395, 0.4032, 0.9205], ["P", "1a", 0.4433, 0.6826, 0.3275], ["P", "1a", 0.642, 0.9774, 0.7593], ["P", "1a", 0.9427, 0.5554, 0.605]]}}, "values": {"formation_energy_eV_per_atom": -0.458, "energy_above_hull_meV_per_atom": 0, "cohesive_energy_eV_per_atom": 4.87, "band_gap_eV": 0.71, "gap_is_direct": false, "least_direct_gap_eV": 1.35, "density_g_per_cm3": 5.51, "volume_Å3_per_atom": 17.15, "magnetic_order": "none", "formation_energy_with_spin_orbit_eV_per_atom": -0.456, "band_gap_with_spin_orbit_eV": 0.69, "least_direct_gap_with_spin_orbit_eV": 1.29, "dimensions_of_bonding": 3, "is_polar": true, "nearest_neighbours_Å": {"Si–P": 2.24, "Si–Si": 2.35, "Pt–Si": 2.37}, "neighbours": {"Pt1 and Pt2": "4 Si at 2.37 to 2.46 Å and 2 P at 2.44 to 2.51 Å", "Si1 and Si3": "3 P at 2.24 to 2.29 Å and 1 Pt at 2.40 to 2.44 Å [SiP₃, with angles of 96 to 119°]", "Si2": "1 P at 2.31 Å, 1 Si at 2.36 Å and 2 Pt at 2.42 and 2.43 Å [2 more P at 3.34 to 3.44 Å]", "Si4": "2 P at 2.29 and 2.33 Å, 1 Si at 2.35 Å and 1 Pt at 2.39 Å", "Si5": "2 Si at 2.35 and 2.36 Å and 2 Pt at 2.45 and 2.46 Å", "Si6": "3 P (1 at 2.26 and 2 at 2.29 Å) and 1 Pt at 2.37 Å [SiP₃, with angles of 95, 99 and 111°]", "P1, P3 and P4": "3 Si at 2.24 to 2.29 Å and 1 Pt at 2.44 to 2.51 Å", "P2": "3 Si (1 at 2.29, 1 at 2.31 and 1 at 2.33 Å) and 1 Pt at 2.46 Å"}, "shortest_distances_of_other_pairs_Å": {"Pt–Pt": 3.8}, "lowest_mixture_of_other_formulas": [{"formula": "PtP2", "space_group": "Pa-3", "share_of_atoms": 0.5, "formation_energy_eV_per_atom": -0.794, "structure_is_from": "the Materials Project"}, {"formula": "Si", "share_of_atoms": 0.5}], "energy_above_that_mixture_meV_per_atom": -61}, "notes_on_the_results": {"notes": ["Through their 3 P, Si1, Si3 and Si6 each share corners with 6 Si (Si–P–Si 96 to 122°). Through its 1 P, Si2 shares corners with 2 Si (Si–P–Si 96 to 102°). Through its 2 P, Si4 shares corners with 4 Si (Si–P–Si 99 to 113°). That count leaves out Pt.", "The relaxed crystal is itself among the listed phases, one from the Materials Project, and the Materials Project or the COD lists a sample in its space group.", "No moments survive from a start with parallel spins.", "The band gap is indirect, from a point near k = (0.39, −0.62, 0.21) to Γ. The least direct gap lies at a point near k = (0.38, 0.17, 0.36). Here k is in the reciprocal axes of the conventional cell.", "At its size, the gap in r²SCAN is typically 20 to 40% too narrow, by our tests, and can be under half the real one."]}, "run_times": {"relaxation_and_ground_state": ["The learned potential PET-MAD, first guess at the structure, which DFT may not use (12 atoms): 17 s on 4 vCPUs (Intel Xeon).", "r²SCAN single point, 4 runs (12 atoms): from 17 s (64 k-points) to 34 s (192 k-points) on 4 vCPUs, summing to 93 s.", "r²SCAN relaxation (12 atoms, 100 k-points, 6 steps): 29 s on 4 vCPUs (Intel Xeon 6975P-C).", "r²SCAN single point with band energies, 3 runs (12 atoms, 120 k-points): from 21 s (bands at 82 k-points) to 56 s (bands at 347 k-points) on 4 vCPUs, summing to 1.8 min.", "r²SCAN+SOC single point with band energies (12 atoms, 64 k-points, bands at 14 k-points): 39 s on 4 vCPUs (Intel Xeon 6975P-C).", "Together these used 19 vCPU-minutes."]}}